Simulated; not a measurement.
{"series": "Ru in conducting nitrides, on a non-metal's site", "what_changes": "the host", "about": "These values are gathered from the members' own records, and the series may have further members that aren't given here. A pair of members is compared in the methods that have both. The methods disagree on it if two put it in opposite orders, each by more than any stated margin, and it's otherwise too close to tell if one is within that margin. Signs are counted likewise. A percentage is null where the mean size is within the margin. Agreement between methods doesn't show that they're right.", "quantities": [{"quantity": "the solution energy from the guest's element, with the replaced atom going to its own pure element, in eV", "methods_and_checks": ["Calculated in the DFT code at 0 K, at r²SCAN's structures, which began from a learned potential's search. The other methods are single points. These solution energies haven't been checked against measurements."], "members": [{"member": "TiN (N site)", "r²SCAN": 8.33, "PBEsol": 8.38, "RPBE": 7.32, "optB86b-vdW": 8.2}, {"member": "Ti₂AlN (N site)", "r²SCAN": 8.09, "PBEsol": 8.17, "RPBE": 7.01, "optB86b-vdW": 8.01}, {"member": "Ti₂N (N site)", "r²SCAN": 7.19, "PBEsol": 7.57, "RPBE": 6.39, "optB86b-vdW": 7.34}, {"member": "ordered TiAlN₂ (N site)", "r²SCAN": 9.25, "PBEsol": 9.13, "RPBE": 7.96, "optB86b-vdW": 9.03}, {"member": "ordered Ti₂CN (C site)", "r²SCAN": 6.67, "PBEsol": 6.52, "RPBE": 6.26, "optB86b-vdW": 6.42}, {"member": "ordered Ti₂CN (N site)", "r²SCAN": 8.37, "PBEsol": 8.4, "RPBE": 7.33, "optB86b-vdW": 8.31}, {"member": "V₂N (N site)", "r²SCAN": 6.63, "PBEsol": 6.99, "RPBE": 5.82, "optB86b-vdW": 6.7}, {"member": "hexagonal VN (N site)", "r²SCAN": 9.81, "PBEsol": 10.0, "RPBE": 8.73, "optB86b-vdW": 9.73}, {"member": "ZrN (N site)", "r²SCAN": 7.06, "PBEsol": 7.36, "RPBE": 6.29, "optB86b-vdW": 7.18}, {"member": "Nb₂N (N site)", "r²SCAN": 6.95, "PBEsol": 7.28, "RPBE": 6.15, "optB86b-vdW": 7.07}, {"member": "Nb₄N₃ (N site)", "r²SCAN": 7.37, "PBEsol": 7.48, "RPBE": 6.44, "optB86b-vdW": 7.34}, {"member": "hexagonal NbN (N site)", "note": "Its own record lists a doubt.", "r²SCAN": 10.08, "PBEsol": 10.1, "RPBE": 8.94, "optB86b-vdW": 9.93}, {"member": "orthorhombic MoN (N site)", "note": "Its own record lists a doubt.", "r²SCAN": 7.03, "PBEsol": 7.17, "RPBE": 6.03, "optB86b-vdW": 6.95}, {"member": "tetragonal Mo₂N (N site)", "note": "Its own record lists a doubt.", "r²SCAN": 6.13, "PBEsol": 6.64, "RPBE": 5.36, "optB86b-vdW": 6.34}, {"member": "HfN (N site)", "r²SCAN": 7.39, "PBEsol": 7.69, "RPBE": 6.5, "optB86b-vdW": 7.47}, {"member": "Ta₂N (N site)", "r²SCAN": 7.42, "PBEsol": 7.66, "RPBE": 6.49, "optB86b-vdW": 7.43}, {"member": "Ta₄N₅ (N site)", "r²SCAN": 4.07, "PBEsol": 4.25, "RPBE": 3.5, "optB86b-vdW": 4.16}, {"member": "Ta₅N₆ (N site)", "note": "Its own record lists a doubt.", "r²SCAN": 4.27, "PBEsol": 4.58, "RPBE": 3.78, "optB86b-vdW": 4.43}, {"member": "ordered Ta₄N₃ (N site)", "note": "Its own record lists a doubt.", "r²SCAN": 7.81, "PBEsol": 8.12, "RPBE": 6.88, "optB86b-vdW": 7.8}, {"member": "ordered TiTaN₂ (N site)", "r²SCAN": 7.1, "PBEsol": 7.32, "RPBE": 6.24, "optB86b-vdW": 7.13}, {"member": "ε-TaN (N site)", "note": "Its own record lists a doubt.", "r²SCAN": 7.93, "PBEsol": 8.0, "RPBE": 6.92, "optB86b-vdW": 7.83}, {"member": "θ-TaN (N site)", "note": "Its own record lists a doubt.", "r²SCAN": 11.1, "PBEsol": 11.08, "RPBE": 9.84, "optB86b-vdW": 10.87}, {"member": "NbO-type WN (N site)", "r²SCAN": 2.75, "PBEsol": 2.84, "RPBE": 2.39, "optB86b-vdW": 2.91}, {"member": "tetragonal W₂N (N site)", "note": "Its own record lists a doubt.", "r²SCAN": 6.53, "PBEsol": 6.74, "RPBE": 5.45, "optB86b-vdW": 6.5}], "agreement": {"margin": 0.05, "all methods": {"on_each_member's_sign": {"agree": 24, "disagree": 0}, "on_each_pair's_order": {"agree": 258, "disagree": 8, "too_close_to_tell": 10}}, "PBEsol against r²SCAN": {"on_each_member's_sign": {"agree": 24, "disagree": 0}, "on_each_pair's_order": {"agree": 262, "disagree": 5, "too_close_to_tell": 9}, "mean_difference": 0.173, "mean_absolute_difference_as_percent_of_the_mean_size": 2.7, "mean_absolute_difference_in_changes_between_members_as_percent_of_their_mean_size": 9.3}, "RPBE against r²SCAN": {"on_each_member's_sign": {"agree": 24, "disagree": 0}, "on_each_pair's_order": {"agree": 262, "disagree": 3, "too_close_to_tell": 11}, "mean_difference": -0.888, "mean_absolute_difference_as_percent_of_the_mean_size": 12.2, "mean_absolute_difference_in_changes_between_members_as_percent_of_their_mean_size": 13.5}, "optB86b-vdW against r²SCAN": {"on_each_member's_sign": {"agree": 24, "disagree": 0}, "on_each_pair's_order": {"agree": 265, "disagree": 2, "too_close_to_tell": 9}, "mean_difference": -0.0104, "mean_absolute_difference_as_percent_of_the_mean_size": 1.5, "mean_absolute_difference_in_changes_between_members_as_percent_of_their_mean_size": 7.6}}}, {"quantity": "the migration barrier of the guest and a vacancy as a pair, along the easiest direction, in eV", "methods_and_checks": ["Calculated in the DFT code at 0 K, at r²SCAN's structures, which began from a learned potential's search. The other methods are single points. In compounds, activation energies were on average 51% off the measured ones, and 9 of 10 were too high. That misses our mark for the values."], "members": [{"member": "TiN (N site)", "r²SCAN": 2.84, "PBEsol": 2.72, "RPBE": 2.4, "optB86b-vdW": 2.77}, {"member": "ordered TiAlN₂ (N site)", "note": "Its own record lists a doubt.", "r²SCAN": 3.82, "PBEsol": 3.48, "RPBE": 3.32, "optB86b-vdW": 3.55}, {"member": "hexagonal VN (N site)", "note": "A host atom's hop limits the path, and atoms can take wrong sites well under its top. Cycles with two host atoms on wrong sites weren't tried, so the barrier is an upper bound. Its own record lists a doubt.", "r²SCAN": 3.74, "PBEsol": 3.64, "RPBE": 3.38, "optB86b-vdW": 3.62}, {"member": "ZrN (N site)", "r²SCAN": 3.12, "PBEsol": 3.08, "RPBE": 2.83, "optB86b-vdW": 3.11}, {"member": "hexagonal NbN (N site)", "note": "Its own record lists a doubt.", "r²SCAN": 3.56, "PBEsol": 3.24, "RPBE": 3.11, "optB86b-vdW": 3.26}, {"member": "HfN (N site)", "r²SCAN": 3.11, "PBEsol": 3.15, "RPBE": 2.81, "optB86b-vdW": 3.12}, {"member": "ordered TiTaN₂ (N site)", "r²SCAN": 2.12, "PBEsol": 2.29, "RPBE": 1.97, "optB86b-vdW": 2.23}, {"member": "θ-TaN (N site)", "note": "Its own record lists a doubt.", "r²SCAN": 4.24, "PBEsol": 3.77, "RPBE": 3.69, "optB86b-vdW": 3.81}], "agreement": {"margin": 0.05, "all methods": {"on_each_member's_sign": {"agree": 8, "disagree": 0}, "on_each_pair's_order": {"agree": 26, "disagree": 1, "too_close_to_tell": 1}}, "PBEsol against r²SCAN": {"on_each_member's_sign": {"agree": 8, "disagree": 0}, "on_each_pair's_order": {"agree": 26, "disagree": 1, "too_close_to_tell": 1}, "mean_difference": -0.147, "mean_absolute_difference_as_percent_of_the_mean_size": 6.0, "mean_absolute_difference_in_changes_between_members_as_percent_of_their_mean_size": 32.8}, "RPBE against r²SCAN": {"on_each_member's_sign": {"agree": 8, "disagree": 0}, "on_each_pair's_order": {"agree": 26, "disagree": 1, "too_close_to_tell": 1}, "mean_difference": -0.38, "mean_absolute_difference_as_percent_of_the_mean_size": 11.5, "mean_absolute_difference_in_changes_between_members_as_percent_of_their_mean_size": 19.8}, "optB86b-vdW against r²SCAN": {"on_each_member's_sign": {"agree": 8, "disagree": 0}, "on_each_pair's_order": {"agree": 26, "disagree": 1, "too_close_to_tell": 1}, "mean_difference": -0.135, "mean_absolute_difference_as_percent_of_the_mean_size": 5.0, "mean_absolute_difference_in_changes_between_members_as_percent_of_their_mean_size": 27.9}}}, {"quantity": "the activation energy at a fixed concentration of vacancies, in eV", "methods_and_checks": ["Calculated in the DFT code at 0 K, at r²SCAN's structures, which began from a learned potential's search. The other methods are single points. In compounds, activation energies were on average 51% off the measured ones, and 9 of 10 were too high. That misses our mark for the values."], "members": [{"member": "TiN (N site)", "r²SCAN": 2.75, "PBEsol": 2.67, "RPBE": 2.32, "optB86b-vdW": 2.72}, {"member": "ordered TiAlN₂ (N site)", "note": "Its own record lists a doubt.", "r²SCAN": 2.52, "PBEsol": 2.38, "RPBE": 2.18, "optB86b-vdW": 2.39}, {"member": "hexagonal VN (N site)", "note": "A host atom's hop limits the path, and atoms can take wrong sites well under its top. Cycles with two host atoms on wrong sites weren't tried, so the barrier is an upper bound. Its own record lists a doubt.", "r²SCAN": 2.2, "PBEsol": 2.12, "RPBE": 1.97, "optB86b-vdW": 2.08}, {"member": "ZrN (N site)", "r²SCAN": 3.1, "PBEsol": 3.05, "RPBE": 2.81, "optB86b-vdW": 3.09}, {"member": "hexagonal NbN (N site)", "note": "Its own record lists a doubt.", "r²SCAN": 1.61, "PBEsol": 1.35, "RPBE": 1.34, "optB86b-vdW": 1.41}, {"member": "HfN (N site)", "r²SCAN": 3.07, "PBEsol": 3.11, "RPBE": 2.78, "optB86b-vdW": 3.1}, {"member": "ordered TiTaN₂ (N site)", "r²SCAN": 1.54, "PBEsol": 1.52, "RPBE": 1.32, "optB86b-vdW": 1.54}, {"member": "θ-TaN (N site)", "note": "Its own record lists a doubt.", "r²SCAN": 1.78, "PBEsol": 1.48, "RPBE": 1.47, "optB86b-vdW": 1.56}], "agreement": {"margin": 0.05, "all methods": {"on_each_member's_sign": {"agree": 8, "disagree": 0}, "on_each_pair's_order": {"agree": 25, "disagree": 1, "too_close_to_tell": 2}}, "PBEsol against r²SCAN": {"on_each_member's_sign": {"agree": 8, "disagree": 0}, "on_each_pair's_order": {"agree": 25, "disagree": 1, "too_close_to_tell": 2}, "mean_difference": -0.111, "mean_absolute_difference_as_percent_of_the_mean_size": 5.2, "mean_absolute_difference_in_changes_between_members_as_percent_of_their_mean_size": 17.9}, "RPBE against r²SCAN": {"on_each_member's_sign": {"agree": 8, "disagree": 0}, "on_each_pair's_order": {"agree": 26, "disagree": 0, "too_close_to_tell": 2}, "mean_difference": -0.298, "mean_absolute_difference_as_percent_of_the_mean_size": 12.8, "mean_absolute_difference_in_changes_between_members_as_percent_of_their_mean_size": 10.0}, "optB86b-vdW against r²SCAN": {"on_each_member's_sign": {"agree": 8, "disagree": 0}, "on_each_pair's_order": {"agree": 25, "disagree": 1, "too_close_to_tell": 2}, "mean_difference": -0.085, "mean_absolute_difference_as_percent_of_the_mean_size": 4.0, "mean_absolute_difference_in_changes_between_members_as_percent_of_their_mean_size": 14.9}}}, {"quantity": "the binding energy of the lowest pair of the guest and a vacancy, positive where they attract, in eV", "methods_and_checks": ["Calculated in the DFT code at 0 K, at r²SCAN's structures, which began from a learned potential's search. The other methods are single points. In compounds, activation energies were on average 51% off the measured ones, and 9 of 10 were too high. That misses our mark for the values."], "members": [{"member": "TiN (N site)", "r²SCAN": 0.09, "PBEsol": 0.05, "RPBE": 0.07, "optB86b-vdW": 0.05}, {"member": "ordered TiAlN₂ (N site)", "note": "Its own record lists a doubt.", "r²SCAN": 1.3, "PBEsol": 1.11, "RPBE": 1.14, "optB86b-vdW": 1.16}, {"member": "hexagonal VN (N site)", "note": "A host atom's hop limits the path, and atoms can take wrong sites well under its top. Cycles with two host atoms on wrong sites weren't tried, so the barrier is an upper bound. Its own record lists a doubt.", "r²SCAN": 1.54, "PBEsol": 1.52, "RPBE": 1.41, "optB86b-vdW": 1.54}, {"member": "ZrN (N site)", "r²SCAN": 0.02, "PBEsol": 0.03, "RPBE": 0.01, "optB86b-vdW": 0.02}, {"member": "hexagonal NbN (N site)", "note": "Its own record lists a doubt.", "r²SCAN": 1.95, "PBEsol": 1.89, "RPBE": 1.77, "optB86b-vdW": 1.85}, {"member": "HfN (N site)", "r²SCAN": 0.04, "PBEsol": 0.04, "RPBE": 0.03, "optB86b-vdW": 0.02}, {"member": "ordered TiTaN₂ (N site)", "r²SCAN": 0.58, "PBEsol": 0.77, "RPBE": 0.65, "optB86b-vdW": 0.69}, {"member": "θ-TaN (N site)", "note": "Its own record lists a doubt.", "r²SCAN": 2.47, "PBEsol": 2.29, "RPBE": 2.23, "optB86b-vdW": 2.25}], "agreement": {"margin": 0.05, "all methods": {"on_each_member's_sign": {"agree": 5, "disagree": 0, "too_close_to_tell": 3}, "on_each_pair's_order": {"agree": 25, "disagree": 0, "too_close_to_tell": 3}}, "PBEsol against r²SCAN": {"on_each_member's_sign": {"agree": 5, "disagree": 0, "too_close_to_tell": 3}, "on_each_pair's_order": {"agree": 25, "disagree": 0, "too_close_to_tell": 3}, "mean_difference": -0.0363, "mean_absolute_difference_as_percent_of_the_mean_size": 8.6, "mean_absolute_difference_in_changes_between_members_as_percent_of_their_mean_size": 12.0}, "RPBE against r²SCAN": {"on_each_member's_sign": {"agree": 6, "disagree": 0, "too_close_to_tell": 2}, "on_each_pair's_order": {"agree": 26, "disagree": 0, "too_close_to_tell": 2}, "mean_difference": -0.085, "mean_absolute_difference_as_percent_of_the_mean_size": 10.3, "mean_absolute_difference_in_changes_between_members_as_percent_of_their_mean_size": 11.3}, "optB86b-vdW against r²SCAN": {"on_each_member's_sign": {"agree": 5, "disagree": 0, "too_close_to_tell": 3}, "on_each_pair's_order": {"agree": 25, "disagree": 0, "too_close_to_tell": 3}, "mean_difference": -0.0513, "mean_absolute_difference_as_percent_of_the_mean_size": 7.9, "mean_absolute_difference_in_changes_between_members_as_percent_of_their_mean_size": 10.5}}}]}